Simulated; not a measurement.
{"material": "amorphous B₄₄Si₃₉Ca₁₇ oxide", "nominal_atomic_percent": {"B": 16.86, "Ca": 6.51, "O": 61.69, "Si": 14.94}, "how_its_cells_were_made": "The learned potential PET-MAD-S 1.6 cooled 6 melts of about 100 atoms (starting temperature 3700 to 4500 K) at 100 to 120 K/ps, with its pressure corrected to DFT's, to 45% of their starting temperature, and then to 300 K in a few ps. VASP, in r²SCAN+rVV10 without spin, then relaxed each glass's atoms and volume at 0 K. Springs kept the hot anions from pairing. So fast a quench leaves more disorder than a real glass has, and the composition may really crystallise or unmix.", "caution": "Some of these results are doubtful; see the notes after them.", "cells": 6, "density": {"method": "The volume that VASP's r²SCAN+rVV10 gave after the learned potential's quench.", "known_error": "It was 4% from the measured density (root mean square) in 45 oxide glasses and dense films.", "g_per_cm3": 2.37}, "thermal_conductivity": {"method": "Calculated by the harmonic theory of Allen and Feldman, in r²SCAN+rVV10 without spin, by our plane-wave PAW DFT code. That relaxed each cell's atoms again at its volume, to 0.003 eV/Å, and found its force constants by perturbation theory, at 500 eV and Γ. They were interpolated to 4×4×4 wavevectors, with the long-ranged forces of the Born charges. A mode's diffusivity sums its couplings to the others by the heat flux, and we gave that sum's delta function a Gaussian's standard deviation of 1.5 to 1.7 meV, which is four spacings of the lower half of the modes. The modes have Bose–Einstein statistics, and the structure is frozen at every temperature. Anharmonicity, the long free paths of sound waves, any electrons' heat and a film's interfaces are left out.", "known_error": "It usually reads low, and it failed its check on films. For about 55 bulk oxide glasses at room temperature, it gave a median 0.8 of the measured value, and 0.65 to 1.1 for eight in ten. About a quarter of those were measured as diffusivities, which we multiplied by our own heat capacities. For 19 oxide and nitride films the median was 0.8 too, but that range was 0.5 to 1.6, and it predicted the changes between one laboratory's films no better than assuming none. In–Zn and In–Ga–Zn oxides read 0.45 to 0.75, and no oxide of Hf or Zr could be checked. Other temperatures are nearly unchecked, and the cold values can be much lower still, as Si₃N₄'s was at 100 K.", "numerical_tests": "In tests on three to fourteen oxide cells each, other k-points, a higher cutoff or HSE06 moved the value at 300 K by under 2%. Twice the atoms moved Al₂O₃'s by 2%, and SiO₂'s by −1 ± 8%. VASP's force constants, with our own sum, agreed within 3% in two cells.", "at_300_k_w_per_m_k": 0.732, "its_standard_error_over_the_cells": 0.03, "by_cell_at_300_k_w_per_m_k": {"1": 0.754, "2": 0.668, "3": 0.852, "4": 0.701, "5": 0.622, "6": 0.793}, "thermal_diffusivity_at_300_k_mm2_per_s": 0.391, "by_temperature_w_per_m_k": {"100 K": 0.388, "150 K": 0.522, "200 K": 0.613, "250 K": 0.681, "300 K": 0.732, "400 K": 0.805, "500 K": 0.852, "600 K": 0.885}}, "minimum_thermal_conductivity": {"method": "Cahill and Pohl's formula, for comparison, with the speeds of sound from Voigt's averages of VASP's r²SCAN+rVV10 elastic constants. For those a learned potential proposed how the ions follow a strain.", "known_error": "For about 75 oxides and nitrides, the value at 300 K was a median 1.0 times the measured one, and 0.7 to 1.6 for eight in ten. Such cells' Young's moduli average about a fifth under the measured ones, so the speeds are probably a tenth low.", "longitudinal_and_transverse_speeds_km_per_s": [5.21, 2.93], "at_300_k_w_per_m_k": 1.0, "at_high_temperature_w_per_m_k": 1.1}, "thermodynamics": {"method": "Our harmonic sums over the same r²SCAN+rVV10 modes of our DFT code, at constant volume.", "known_error": "They weren't checked against measurements. They leave out anharmonicity, expansion, the glass transition and the configurational entropy.", "heat_capacity_j_per_g_k": {"100 K": 0.304, "150 K": 0.457, "200 K": 0.585, "250 K": 0.695, "300 K": 0.787, "400 K": 0.932, "500 K": 1.03, "600 K": 1.11}, "vibrational_entropy_at_300_k_j_per_k_and_mole_of_atoms": 14.7, "zero_point_energy_mev_per_atom": 109.0}, "vibrations": {"method": "Our sums over the same harmonic r²SCAN+rVV10 modes and Allen–Feldman diffusivities of our DFT code, with the cells pooled. A participation ratio is 1 where all atoms share a mode's energy equally.", "known_error": "They weren't checked against measurements. In four cells of various glasses, VASP's wavenumbers agreed within about 5 cm⁻¹ (root mean square). So small a cell describes the lowest band poorly, and overstates a localised mode's participation ratio.", "columns": ["per cent of the modes", "their mean diffusivity in mm²/s", "per cent of the conductivity at 300 K", "their mean participation ratio at Γ", "per cent of the infrared intensity at Γ, by the Born charges of every cell"], "by_wavenumber_per_cm": {"0 to 100": [7.2, 0.695, 21.7, 0.38, 0.3], "100 to 200": [12.9, 0.528, 28.6, 0.36, 1.3], "200 to 300": [11.3, 0.439, 19.4, 0.39, 2.0], "300 to 400": [10.6, 0.325, 12.2, 0.4, 3.5], "400 to 500": [8.9, 0.276, 7.5, 0.39, 5.0], "500 to 600": [7.6, 0.187, 3.6, 0.29, 4.6], "600 to 700": [6.9, 0.17, 2.4, 0.23, 3.7], "700 to 800": [5.8, 0.18, 1.8, 0.25, 4.3], "800 to 900": [4.1, 0.142, 0.7, 0.19, 5.7], "900 to 1000": [4.7, 0.13, 0.6, 0.16, 10.3], "1000 to 1100": [6.1, 0.168, 0.7, 0.17, 16.7], "1100 to 1200": [5.1, 0.171, 0.5, 0.14, 12.0], "1200 to 1300": [2.3, 0.147, 0.1, 0.09, 6.8], "1300 to 1400": [2.7, 0.139, 0.1, 0.08, 9.3], "1400 to 1500": [2.5, 0.198, 0.1, 0.08, 9.7], "1500 to 1600": [1.0, 0.15, 0.0, 0.04, 2.7], "1600 to 1700": [0.1, 0.044, 0.0, 0.02, 0.2], "1900 to 2000": [0.2, 0.032, 0.0, 0.02, 0.9], "2000 to 2100": [0.2, 0.032, 0.0, 0.02, 1.2]}}, "dielectric_response": {"method": "Perturbation theory in r²SCAN+rVV10 by our DFT code, on a shifted 2×2×2 mesh, with the ions' part from the harmonic modes at Γ. One soft mode can dominate that part in a cell, so these are medians over every cell.", "known_error": "These weren't themselves checked against measurements. In 356 oxide cells both constants were a median 2% above those of a method in VASP, whose static constant erred by about 25% against measured oxides. That one was 1.6 to 1.8 times too high for five of nine films with much La or Zr, and only 0.4 to 0.6 of the four highest measured constants, those of Nb₂O₅, SrTa₂O₆, LaLuO₃ and a bismuth borate.", "electronic_dielectric_constant": 2.37, "static_dielectric_constant": 5.44, "mean_born_charges_e": {"B": 2.2, "Ca": 2.37, "O": -1.62, "Si": 3.2}}, "notes_on_the_results": {"caution": ["In these cells, as last relaxed in r²SCAN+rVV10 by our DFT code, boron has only two neighbours within 2 Å at 7 of 102 sites. The learned potential's fast quench often leaves such atoms, which a real glass needn't have. In r²SCAN+rVV10, cells with them typically have a harmonic mode at 1,800 to 2,100 cm⁻¹, which cells without them lack."]}, "run_times": ["r²SCAN+rVV10 relaxation, perturbation theory with a field and Allen–Feldman sums in our DFT code, 6 runs (97 to 104 atoms): 343 to 478 s each on 16 vCPUs (AMD EPYC)."]}